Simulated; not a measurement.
{"formula": "La4BiSe3", "space_group": "I4/mmm", "property": "relaxed structure and formation energy", "method": {"name": "r²SCAN+rVV10", "program": "dft"}, "notes": ["A learned potential took the relaxation's first steps, and DFT finished it. No distortion of lower symmetry was looked for, except any that an order of spins or orbitals brings, so the crystal may be unstable against one.", "The values with spin–orbit coupling rest on a further run, with no atom moved. All the others leave it out.", "The hull is built from a list of measured and predicted phases of these elements, in the same method. Most of those were relaxed by a learned potential and then loosely by DFT, which in a few left the potential's cell as it was.", "Without spin–orbit coupling, which lowers free atoms of Tl, Pb, Bi and Po, the cohesive energy is too high.", "The states at the Fermi level are averaged over about 0.1 eV.", "A label such as La1 counts that element's sites, in the structure's order.", "The formation energy is relative to double hcp La, rhombohedral Bi and trigonal Se."], "values": {"formation_energy_eV_per_atom": -1.988, "energy_above_hull_meV_per_atom": 44, "cohesive_energy_eV_per_atom": 5.43, "band_gap_eV": 0.0, "states_at_fermi_level_per_eV_per_atom": 0.56, "unenhanced_sommerfeld_coefficient_mJ_per_K2_per_mol_of_atoms": 1.31, "density_g_per_cm3": 6.86, "volume_Å3_per_atom": 30.3, "magnetic_order": "none", "formation_energy_with_spin_orbit_eV_per_atom": -1.985, "band_gap_with_spin_orbit_eV": 0.0, "states_at_fermi_level_with_spin_orbit_per_eV_per_atom": 0.56, "dimensions_of_bonding": 3, "is_polar": false, "nearest_neighbours_Å": {"La–Se": 3.01, "La–Bi": 3.12}, "neighbours": {"La1": "4 Se (2 at 3.11 and 2 at 3.12 Å) and 2 Bi at 3.12 Å", "La2": "5 Se (1 at 3.01 and 4 at 3.12 Å) and 1 Bi at 3.21 Å", "Bi": "6 La (4 at 3.12 and 2 at 3.21 Å) [octahedron]", "Se1": "6 La (2 at 3.01 and 4 at 3.12 Å)", "Se2": "6 La (2 at 3.11 and 4 at 3.12 Å)"}, "lowest_mixture_of_other_formulas": [{"formula": "LaSe", "space_group": "Fm-3m", "share_of_atoms": 0.75, "formation_energy_eV_per_atom": -2.274, "structure_is_from": "the Materials Project"}, {"formula": "LaBi", "space_group": "Fm-3m", "share_of_atoms": 0.25, "formation_energy_eV_per_atom": -1.305, "structure_is_from": "the Materials Project"}], "energy_above_that_mixture_meV_per_atom": 44}, "structure": {"cell": {"a": 6.245, "c": 12.43}, "sites": [["La", "4c", 0, 0.5, 0], ["La", "4e", 0, 0, 0.2581], ["Bi", "2a", 0, 0, 0], ["Se", "2b", 0, 0, 0.5], ["Se", "4d", 0, 0.5, 0.25]], "relaxed_in": "r²SCAN+rVV10", "before_relaxation": {"source": "a calculated one from the Alexandria database", "space_group": "I4/mmm", "cell": {"a": 6.261, "c": 12.495}, "sites": [["La", "4c", 0, 0.5, 0], ["La", "4e", 0, 0, 0.2588], ["Bi", "2a", 0, 0, 0], ["Se", "2b", 0, 0, 0.5], ["Se", "4d", 0, 0.5, 0.25]]}}, "notes_on_the_results": {"notes": ["Through its 4 Se, La1 shares edges with 4 La, and corners with 12 La (La–Se–La 90 to 180°). Through its 5 Se, La2 shares edges with 8 La, and corners with 9 La (La–Se–La 92 to 180°). That count leaves out Bi.", "Another structure of this formula, one from Alexandria in space group Pmmm, lies 8 meV per atom below the crystal. That structure has a formation energy of −1.996 eV per atom and 30.2 Å³ per atom, and is listed with 8 atoms in its primitive cell. On its own mesh of k-points, that structure's gap is zero in r²SCAN+rVV10.", "No lower state came from starting with parallel spins."], "on_the_method": {"known_error": "On compounds with a large volume per atom in our tests, it missed measured formation enthalpies by 0.06 eV per atom and volumes by 1.7% on average. Its competing phases and elements may have used any of our builds. Put on one zero, their energies agreed within 0.13 meV per atom in nine of ten, but about one magnetic run in fifty ended in another state."}}, "run_times": {"relaxation_and_ground_state": ["The learned potential PET-MAD, first guess at the structure, which DFT may not use (8 atoms): 11 s on 4 vCPUs (AMD EPYC).", "r²SCAN+rVV10 single point, 5 runs (8 atoms): from 6 s (147 k-points, light settings) to 20 s (147 k-points, spin-polarised, light settings) on 4 vCPUs, summing to 65 s.", "r²SCAN+rVV10 relaxation, 2 runs (8 atoms): 4 s (147 k-points, 3 steps) and 11 s (392 k-points, 4 steps) on 16 vCPUs (AMD EPYC).", "r²SCAN+rVV10 single point with band energies (8 atoms, 200 k-points, bands at 100 k-points): 9 s on 16 vCPUs (AMD EPYC).", "r²SCAN+rVV10 single point with density of states (8 atoms, 75 k-points, 600-point k-mesh for the density of states): 24 s on 4 vCPUs (Intel Xeon).", "r²SCAN+rVV10+SOC single point with density of states (8 atoms, 75 k-points, 600-point k-mesh for the density of states): 17 s on 16 vCPUs (AMD EPYC).", "Together these used 18 vCPU-minutes."]}}